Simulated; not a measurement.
{"formula": "Co3Al4", "space_group": "R-3m", "property": "Bader charges", "method": {"name": "r²SCAN, with Bader's analysis of the density", "program": "our DFT code", "known_error": "In our tests on over 100 crystals, our DFT code's and VASP's mean charges of an element differed by 0.01 e in the median, and by about 0.3 e at most, in perchlorates, where our DFT code's match a calculation with all the electrons."}, "notes": ["Sites are numbered by element in the order of the structure's list, and are given only where an element's atoms differ by 0.05 e or more.", "A Bader charge is not an oxidation state: in a salt it's usually smaller, and in an alloy it also counts how the atoms share the space.", "Our own script averages the atoms' charges, and gives any maximum of the density on a bond between two like atoms of a non-metal or metalloid to those atoms.", "Electrons between the atoms, as in an electride, count as an atom's unless the density has a maximum there.", "The remaining notes are on the crystal's structure and ground state.", "r²SCAN puts the magnetic metals Cr, Fe and Co too low in energy beside many of their compounds, so one that has been made can seem unstable, most of all where that element is among its competing phases.", "r²SCAN can give a metal moments that are too large, or that the real one lacks, and can choose the wrong order."], "values": {"mean_charges_e": {"Co": -2.13, "Al": 1.6}, "charges_of_unlike_sites_e": {"Co1": -2.46, "Co2": -1.97, "Al1": 1.44, "Al2": 1.76}, "mean_basin_volumes_Å3": {"Co": 19.2, "Al": 7.1}}, "structure": {"cell": {"a": 4.083, "c": 17.849}, "sites": [["Co", "3a", 0, 0, 0], ["Co", "6c", 0, 0, 0.4335], ["Al", "6c", 0, 0, 0.1333], ["Al", "6c", 0, 0, 0.2923]], "relaxed_in": "r²SCAN", "starting_structure": "a calculated one from the Open Quantum Materials Database"}, "ground_state": {"method": "r²SCAN", "program": "our DFT code", "energy_above_hull_meV_per_atom": 69, "magnetic_order": "ferromagnetic"}, "run_times": {"this_property": ["Our DFT code, r²SCAN single point with Bader charges (7 atoms, 1,323 k-points, spin-polarised): 87 s on 4 vCPUs (AMD EPYC)."]}}